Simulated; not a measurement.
{"formula": "SrLa2Mn2O7", "space_group": "I4mm", "property": "magnetic moments under pressure", "method": {"name": "r²SCAN+U (U = 1.7 eV on Mn), from cells of slightly less and more volume with the shape and atoms relaxed, at 0 K", "program": "dft", "known_error": "In our tests of r²SCAN on three strongly magnetic metals, the net moment's fall with pressure was within 12% of the measured one in two of them, but three times too small in YFe₂, and in 29 crystals whose d ln m/d ln V was 1 or more, another meta-GGA found no magnetic order in half, and typically differed by a factor of two in the rest."}, "notes": ["The remaining notes are on the crystal's structure and ground state.", "r²SCAN+U can choose the wrong magnetic order, or give one to a crystal that really has none."], "caution": "The crystal's structure or ground state is in some doubt; see the notes after the results.", "values": {"log_moment_slope_with_log_volume": 0.2, "hydrostatic_bulk_modulus_GPa": 155}, "structure": {"cell": {"a": 3.89, "c": 20.442}, "sites": [["Sr", "2a", 0, 0, 0], ["La", "2a", 0, 0, 0.1788], ["La", "2a", 0, 0, 0.3656], ["Mn", "2a", 0, 0, 0.5843], ["Mn", "2a", 0, 0, 0.7801], ["O", "2a", 0, 0, 0.4773], ["O", "2a", 0, 0, 0.6861], ["O", "2a", 0, 0, 0.8797], ["O", "4b", 0, 0.5, 0.0909], ["O", "4b", 0, 0.5, 0.2803]], "relaxed_in": "r²SCAN+U (U = 1.7 eV on Mn)", "starting_structure": "a calculated one from the Alexandria database"}, "ground_state": {"method": "r²SCAN+U", "program": "dft", "energy_above_hull_meV_per_atom": 13, "magnetic_order": "ferromagnetic", "kind_of_order_is_decided_in_this_method": false}, "notes_on_the_results": {"notes": ["With 2% less and more volume (steps of 0.02 in ln V), and the shape and atoms relaxed, in the same magnetic order, the pressure changes by +3.26 and −2.95 GPa, which is a bulk modulus of 155 GPa. Each 1% of volume changes a by 0.34% and c by 0.33%.", "The integral of the spin density's size, which is 0.71 μB per atom, changes by −0.40% when squeezed and by +0.41% when stretched, so d ln m/d ln V is 0.20. The net moment doesn't change.", "The remaining notes are on the crystal's structure and ground state.", "Another structure of this formula, one built by analogy with a form of SrLa₂Al₂O₇, in space group I4/mmm, lies 8 meV per atom below the crystal.", "The magnetic order is undecided, since the lowest states are too close to rank with confidence.", "The Mn ions lie on a symmetry axis and, by a rough count from the net moment, may have their d level partly filled, and no run started from a Jahn–Teller distortion that alternates from ion to ion. So r²SCAN+U could have missed a gap that needs such a distortion, or an order of the orbitals or charges.", "The crystal comes out as a metal with its U, which suits insulators: a U favours moments, and an order of charges or orbitals that would open a gap can be missed."]}, "run_times": {"this_property": ["r²SCAN+U relaxation in a fixed cell, 7 runs (12 atoms, 675 k-points, spin-polarised): from 32 s (2 steps) to 98 s (7 steps) on 16 vCPUs (Intel Xeon), summing to 7.9 min."]}}